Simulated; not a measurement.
{"formula": "Zn2SnO4", "space_group": "P4_122", "property": "a calculation that gave no result", "of": {"calculation": "a search for hops corrected by DFT", "settings": {"ion": "O", "by": "vacancy", "directions": 1}}, "method": {"name": "a search for hops corrected by DFT, for the crystal as relaxed in r²SCAN", "program": "UPET 0.3.1, and the DFT code"}, "notes": ["The remaining notes are on the crystal's structure and ground state.", "The gap of an oxide of Zn, Cd, In or tetravalent Sn in r²SCAN is often half the real one."], "structure": {"cell": {"a": 6.133, "c": 8.616}, "sites": [["Zn", "4a", 0, 0.2248, 0], ["Zn", "4c", 0.2539, 0.2539, 0.375], ["Sn", "4b", 0.5, 0.2339, 0], ["O", "8d", 0.0103, 0.2553, 0.756], ["O", "8d", 0.2574, 0.4775, 0.9901]], "relaxed_in": "r²SCAN", "starting_structure": "a calculated one from the Alexandria database"}, "ground_state": {"method": "r²SCAN", "program": "dft", "energy_above_hull_meV_per_atom": 8, "magnetic_order": "none"}, "notes_on_the_results": {"notes": ["No barrier is given for O by vacancies, since DFT didn't settle the saddle in 10 steps from the learned potential's structure. The search ran in the learned potential PET-MAD, in a supercell of 56 atoms that repeats every 8.7 Å, with the crystal's lattice held. The vacancy is made by removing O²⁻, against a uniform background charge. As the potential relaxes it in this supercell, without DFT, the vacancy is lowest at O1. It is 0.38 eV higher at O2. In r²SCAN, O1 is the lowest, and O2 is 0.44 eV higher. As DFT relaxed O1, an atom moved 0.8 Å, so its energy may be another form's. Energies are counted from the vacancy's lowest form, and the potential's values, in the same supercell, are in brackets. Those come from structures that the potential relaxed and DFT didn't. The vacancy's hops calculated in r²SCAN are one from O1 to O1, of 3.00 Å along a, with its saddle at 0.83 eV (1.62); one from O1 to O2, of 3.08 Å along ⟨111⟩, at 1.36 eV (2.23); one from O2 to O2, of 2.98 Å in the ac plane, at 1.43 eV (2.20). DFT's steps broke off before they had settled the saddle at 0.83 eV, so that energy is only the last step's, and is no result. The potential's own energies, on structures that it relaxed and DFT didn't, give 2.23 eV in this supercell. Taken as they stand, DFT's give a path along c at 1.43 eV. That figure comes from a run that broke down, so it is no result. The potential's own figures are also in doubt, since the vacancy's forms shift against each other by 0.54 eV between supercells of 56 and 280 atoms. Within one search, any second potential only recalculates the energies, with no atom moved, and its figures aren't given here."]}, "run_times": {"this_calculation": ["The learned potential PET-MAD, relaxations and nudged elastic bands for a vacancy's hops (55 atoms, at least 16 paths, minima and saddles relaxed again with 279 atoms): 18 min on 16 vCPUs (AMD EPYC).", "The learned potential PET-MAD, finite-difference Hessian to precondition DFT's steps, 5 runs (55 atoms): 54 to 57 s each on 4 vCPUs (AMD EPYC), summing to 4.6 min.", "r²SCAN single point, 32 runs (55 atoms, 1 k-point, charged cell): 14 to 31 s each on 4 vCPUs (AMD EPYC), summing to 10 min.", "Together these used 5.8 vCPU-hours."]}}